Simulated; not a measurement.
{"material": "amorphous In₅₆Ga₃₀Zn₁₄ oxide", "family": "amorphous oxide semiconductors", "design": {"base": "In", "second": "Ga", "second_percent": 30, "third": "Zn", "third_percent": 14, "fourth": null, "fourth_percent": 0}, "nominal_atomic_percent": {"Ga": 12.35, "In": 23.05, "O": 58.85, "Zn": 5.76}, "method": "One cell of this glass, which learned potentials quenched from the melt and DFT then relaxed. One cell's values scatter about the glass's. Springs kept the hot anions from pairing. So fast a quench leaves more disorder than a real glass has, and the composition may really crystallise or unmix. VASP then calculated the cells in r²SCAN+rVV10 at one k-point, without spin. A cell counts as relaxed if no force is over 0.15 eV/Å. A learned potential proposes how the ions follow a strain or a field, and directions in which it slides are pinned. That can leave one cell's modulus a fifth too high. The moduli are Voigt's averages, an upper bound. Neighbours are counted within 1.32 times the cation's usual distance to its three nearest anions, and their means are over the cations. The mean bond length averages each kind of bond's median. The formation energy is from the elements' crystals and molecules, whose runs had their own cutoff and k-meshes, with no correction. The electrons' responses are plain r²SCAN's. ε∞ is from our DFT code, by perturbation theory on a 3×3×3 mesh, with the cells as VASP had relaxed them. The ions' part of κ is VASP's, with Born charges from a finite field at one k-point. The spectrum is VASP's, of independent electrons on a 3×3×3 mesh, with the empty bands raised by HSE06's shift. Tauc's line is fitted where α is 30,000 to 200,000 per cm, and no gap is given where it ends well below the cells' lowest transitions. The index is at 633 nm, from our DFT code's ε∞, with that spectrum's dispersion.", "check_against_measurements": {"summary": "Against measurements on dense films and bulk glasses of oxides and oxynitrides, this method's mean error, and its root-mean-square error in a change, were: density 1% low and 5% (45 cases); Young's modulus 18% low and 21% (29 cases); index 1% high and 3% (34 cases); dielectric constant κ 3% low and 37% (76 cases); Tauc gap 13% low and 23% (31 cases, and 1 with no value). Over amorphous materials of all sorts, they were 1% high and 2% for 50 bond lengths, and 1% high and 13% for 53 coordination numbers. No formation energy or thermal conductivity was compared. Those cases had ε∞ from VASP's finite field at one k-point, so the index and κ with our DFT code's ε∞ haven't been compared with measurements.", "properties": {"density": {"bar": "met", "least_change_taken_as_resolved": "12%"}, "Young's modulus": {"bar": "missed, with an error in a change of 21% (23% among films), against a bar of 11% and 64% for predicting no change", "least_change_taken_as_resolved": "26%"}, "refractive index": {"bar": "missed, with an error in a change of 4.1% among films, against a bar of 3.5% and 19% for predicting no change", "least_change_taken_as_resolved": "7%"}, "dielectric constant κ": {"bar": "missed, with an error in a change of 37% (45% among films), against a bar of 15% and 90% for predicting no change", "least_change_taken_as_resolved": "57%"}, "mean bond length": {"bar": "missed, with an error in a change of 2.7% among films, against a bar of 2% and 22% for predicting no change", "least_change_taken_as_resolved": "4%"}, "mean coordination number": {"bar": "missed, with an error in a change of 13% (15% among films), against a bar of 10% and 69% for predicting no change", "least_change_taken_as_resolved": "17%"}}}, "atoms_in_the_cell": {"Ga": 13, "In": 23, "O": 60, "Zn": 6}, "density_g_per_cm3": 6.268, "youngs_modulus_gpa": 109.972, "mean_coordination": 5.119, "mean_bond_length_angstrom": 2.075, "formation_energy_ev_per_atom": -1.816, "static_dielectric_constant": 13.274, "refractive_index": 2.114, "bulk_modulus_gpa": 89.216, "shear_modulus_gpa": 42.475, "electronic_dielectric_constant": 4.211, "hse06_gap_between_levels_at_gamma_ev": 1.998, "failures": [], "structure_from_the_learned_potential": {"cubic_cell_side_angstrom": 10.956, "positions_angstrom": {"Ga": [[10.184, 1.913, 10.809], [2.023, 8.713, 3.826], [5.641, 3.211, 5.158], [9.113, 6.911, 0.723], [6.189, 0.846, 10.854], [10.649, 8.415, 9.171], [5.643, 1.128, 7.414], [1.847, 2.991, 8.96], [2.687, 7.688, 6.411], [9.643, 8.547, 3.235], [3.836, 0.088, 2.534], [5.722, 8.678, 10.13], [5.282, 4.175, 2.032]], "In": [[8.247, 0.613, 5.466], [3.021, 4.249, 6.531], [4.734, 6.337, 4.405], [0.802, 9.1, 0.896], [3.186, 2.26, 0.64], [10.232, 5.056, 9.177], [2.945, 9.919, 8.732], [10.847, 9.548, 6.028], [7.968, 4.268, 6.768], [5.036, 3.559, 9.014], [10.303, 4.229, 1.685], [10.792, 0.342, 8.469], [2.321, 3.323, 3.437], [3.844, 8.201, 1.309], [7.762, 5.015, 3.704], [5.359, 9.851, 4.786], [10.822, 2.923, 6.108], [0.117, 0.874, 3.188], [7.543, 4.387, 10.719], [8.617, 10.207, 0.661], [10.835, 5.902, 4.897], [2.512, 0.631, 5.826], [2.233, 6.301, 9.449]], "O": [[4.095, 9.497, 10.39], [8.3, 8.24, 1.879], [3.452, 4.014, 1.776], [2.353, 1.427, 2.307], [5.012, 9.462, 2.605], [3.937, 3.936, 4.594], [9.834, 8.499, 10.83], [6.82, 10.694, 6.866], [2.181, 7.3, 0.364], [2.855, 7.905, 8.196], [10.076, 0.87, 6.549], [4.05, 0.105, 7.312], [6.407, 8.194, 8.524], [8.44, 6.417, 6.926], [9.692, 3.633, 7.779], [4.047, 0.589, 4.352], [10.227, 10.187, 2.057], [1.823, 2.472, 7.191], [6.329, 3.149, 3.271], [3.392, 8.952, 5.23], [1.192, 2.072, 4.661], [0.818, 4.82, 3.129], [3.066, 7.136, 3.112], [3.672, 6.209, 6.098], [1.098, 10.329, 4.446], [6.899, 0.023, 4.01], [5.707, 7.512, 0.585], [9.437, 0.437, 10.064], [0.744, 1.717, 9.742], [5.7, 3.744, 0.268], [9.437, 3.582, 10.617], [3.417, 2.297, 9.637], [4.767, 0.967, 1.103], [1.027, 4.744, 6.096], [0.461, 7.979, 2.824], [10.742, 6.058, 0.826], [1.396, 10.419, 7.269], [9.149, 6.776, 3.989], [9.656, 9.377, 7.938], [0.288, 6.805, 8.666], [6.423, 4.954, 5.366], [4.748, 2.823, 6.899], [5.86, 5.808, 2.734], [9.129, 9.271, 4.899], [8.356, 5.097, 1.695], [6.817, 4.613, 8.659], [8.497, 6.179, 10.06], [6.084, 1.66, 9.185], [6.277, 7.903, 4.55], [0.995, 7.727, 5.527], [6.928, 10.109, 10.307], [9.346, 4.25, 4.99], [10.828, 2.254, 1.542], [1.171, 4.456, 9.845], [2.456, 9.698, 2.109], [7.073, 2.339, 6.108], [3.43, 4.819, 8.547], [1.01, 9.665, 9.804], [9.21, 1.555, 3.832], [7.656, 1.152, 1.007]], "Zn": [[1.479, 6.338, 2.008], [6.434, 7.971, 2.448], [7.662, 9.672, 8.26], [7.97, 7.588, 5.502], [7.438, 1.498, 2.874], [7.278, 6.556, 8.451]]}}, "structure_relaxed_by_dft": {"cubic_cell_side_angstrom": 10.908, "positions_angstrom": {"Ga": [[10.145, 1.914, 10.78], [2.023, 8.676, 3.826], [5.583, 3.172, 5.103], [9.055, 6.89, 0.726], [6.15, 0.853, 10.787], [10.614, 8.387, 9.134], [5.667, 1.134, 7.328], [1.865, 3.014, 8.921], [2.682, 7.668, 6.42], [9.594, 8.531, 3.223], [3.855, 0.089, 2.548], [5.703, 8.628, 10.065], [5.21, 4.143, 1.996]], "In": [[8.231, 0.557, 5.412], [2.98, 4.225, 6.477], [4.702, 6.307, 4.401], [0.806, 9.066, 0.905], [3.056, 2.165, 0.597], [10.177, 5.039, 9.104], [2.959, 9.913, 8.712], [10.812, 9.517, 6.02], [7.916, 4.219, 6.732], [5.006, 3.526, 8.967], [10.259, 4.238, 1.677], [10.782, 0.37, 8.444], [2.288, 3.32, 3.384], [3.844, 8.163, 1.313], [7.701, 5.011, 3.678], [5.371, 9.817, 4.834], [10.749, 2.895, 6.062], [0.145, 0.874, 3.176], [7.507, 4.366, 10.661], [8.578, 10.173, 0.649], [10.759, 5.888, 4.909], [2.523, 0.66, 5.817], [2.22, 6.269, 9.433]], "O": [[4.097, 9.487, 10.37], [8.249, 8.233, 1.871], [3.382, 3.962, 1.694], [2.323, 1.383, 2.322], [5.003, 9.413, 2.62], [3.901, 3.956, 4.522], [9.788, 8.478, 10.785], [6.779, 10.572, 6.767], [2.179, 7.275, 0.376], [2.868, 7.884, 8.209], [10.04, 0.848, 6.52], [4.073, 0.1, 7.264], [6.357, 8.146, 8.437], [8.462, 6.358, 6.897], [9.632, 3.57, 7.751], [4.077, 0.629, 4.361], [10.18, 10.164, 2.051], [1.789, 2.439, 7.162], [6.283, 3.129, 3.239], [3.398, 8.916, 5.221], [1.198, 2.085, 4.647], [0.795, 4.823, 3.148], [3.058, 7.096, 3.112], [3.652, 6.174, 6.105], [1.108, 10.298, 4.447], [6.888, 10.905, 3.937], [5.696, 7.457, 0.567], [9.4, 0.449, 10.003], [0.799, 1.709, 9.763], [5.665, 3.725, 0.236], [9.398, 3.579, 10.573], [3.421, 2.225, 9.565], [4.729, 0.982, 1.09], [0.981, 4.737, 6.126], [0.457, 7.956, 2.821], [10.701, 6.059, 0.827], [1.42, 10.379, 7.253], [9.093, 6.756, 3.973], [9.615, 9.343, 7.9], [0.301, 6.779, 8.607], [6.383, 4.91, 5.351], [4.683, 2.823, 6.833], [5.809, 5.778, 2.712], [9.084, 9.246, 4.898], [8.308, 5.101, 1.676], [6.781, 4.582, 8.598], [8.457, 6.162, 10.002], [6.097, 1.653, 9.105], [6.253, 7.851, 4.564], [0.991, 7.699, 5.52], [6.915, 10.062, 10.228], [9.276, 4.217, 4.958], [10.813, 2.271, 1.555], [1.141, 4.44, 9.849], [2.458, 9.655, 2.114], [7.0, 2.26, 6.094], [3.362, 4.745, 8.525], [1.02, 9.646, 9.776], [9.192, 1.562, 3.827], [7.629, 1.172, 0.981]], "Zn": [[1.478, 6.312, 2.014], [6.409, 7.944, 2.467], [7.64, 9.624, 8.213], [7.947, 7.561, 5.507], [7.416, 1.509, 2.85], [7.256, 6.523, 8.4]]}}, "run_times": ["r²SCAN response to a field in our DFT code, 4 runs (102 atoms): 27 to 31 s each on one H100."]}